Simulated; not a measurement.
{"formula": "KB3O5", "space_group": "P2_1/c", "property": "relaxed structure and ground state", "method": {"name": "rVV10", "program": "VASP 6.6.1", "in_general": "The crystal is relaxed with density functional theory in VASP, a plane-wave PAW code, using rVV10, a nonlocal van der Waals functional, with spin. DFT starts from a learned potential's guess (PET-MAD or PET-OMat) where that lies near the starting structure, and from the starting structure too where the guess goes far. A few collinear magnetic orders are tried wherever a moment survives, and the relaxation keeps the starting symmetry unless such an order lowers it. All this is at 0 K, for perfectly ordered crystals, without zero-point energy, spin–orbit coupling or a Hubbard U. VASP gives the energies, forces and stresses, and our own optimiser moves the atoms and the cell, with the stress corrected for the finite cutoff."}, "structure": {"cell": {"a": 9.274, "b": 6.68, "c": 21.127, "beta": 94.89}, "sites": [["K", "4e", 0.0666, 0.0607, 0.2647], ["K", "4e", 0.2284, 0.6964, 0.5372], ["K", "4e", 0.3986, 0.6916, 0.3816], ["B", "4e", 0.0175, 0.2019, 0.1126], ["B", "4e", 0.1056, 0.1413, 0.9007], ["B", "4e", 0.1487, 0.0038, 0.4224], ["B", "4e", 0.2035, 0.0736, 0.669], ["B", "4e", 0.2619, 0.2419, 0.5731], ["B", "4e", 0.3358, 0.2483, 0.9651], ["B", "4e", 0.3525, 0.7116, 0.2166], ["B", "4e", 0.4129, 0.0284, 0.2784], ["B", "4e", 0.4883, 0.2221, 0.3727], ["O", "4e", 0.0176, 0.0046, 0.8682], ["O", "4e", 0.0602, 0.1565, 0.3946], ["O", "4e", 0.0815, 0.1913, 0.6701], ["O", "4e", 0.1145, 0.6941, 0.9143], ["O", "4e", 0.123, 0.1889, 0.0635], ["O", "4e", 0.2214, 0.9182, 0.7103], ["O", "4e", 0.2318, 0.0945, 0.9353], ["O", "4e", 0.2739, 0.046, 0.4586], ["O", "4e", 0.3047, 0.1189, 0.6253], ["O", "4e", 0.3179, 0.8807, 0.2574], ["O", "4e", 0.3661, 0.2084, 0.0335], ["O", "4e", 0.381, 0.1113, 0.3371], ["O", "4e", 0.3895, 0.7173, 0.6537], ["O", "4e", 0.4716, 0.2271, 0.9343], ["O", "4e", 0.4711, 0.5914, 0.2511]], "relaxed_in": "rVV10", "starting_structure": "one from the Crystallography Open Database (Filatov et al., 2004), in which we moved two misplaced O atoms to complete its borate groups", "before_relaxation": {"space_group": "P2_1/c", "cell": {"a": 9.319, "b": 6.648, "c": 21.094, "beta": 94.38}, "sites": [["K", "4e", 0.0681, 0.0364, 0.2601], ["K", "4e", 0.2305, 0.6987, 0.5378], ["K", "4e", 0.4034, 0.6857, 0.3836], ["B", "4e", 0.0176, 0.2026, 0.112], ["B", "4e", 0.106, 0.1423, 0.9003], ["B", "4e", 0.1471, 0.0038, 0.4208], ["B", "4e", 0.2006, 0.0729, 0.6672], ["B", "4e", 0.255, 0.2394, 0.5708], ["B", "4e", 0.3315, 0.2496, 0.9634], ["B", "4e", 0.3526, 0.7031, 0.2159], ["B", "4e", 0.4161, 0.0157, 0.279], ["B", "4e", 0.4854, 0.2147, 0.3722], ["O", "4e", 0.0178, 0.0047, 0.8698], ["O", "4e", 0.0616, 0.157, 0.3927], ["O", "4e", 0.0824, 0.194, 0.6693], ["O", "4e", 0.1127, 0.6931, 0.9129], ["O", "4e", 0.1206, 0.1919, 0.0627], ["O", "4e", 0.2214, 0.916, 0.7075], ["O", "4e", 0.2298, 0.0962, 0.9343], ["O", "4e", 0.2695, 0.0461, 0.4576], ["O", "4e", 0.2992, 0.1155, 0.6224], ["O", "4e", 0.3292, 0.8743, 0.2507], ["O", "4e", 0.36, 0.2093, 0.0316], ["O", "4e", 0.3835, 0.098, 0.3376], ["O", "4e", 0.3934, 0.7232, 0.6542], ["O", "4e", 0.4656, 0.2299, 0.9328], ["O", "4e", 0.4668, 0.5771, 0.2489]]}}, "values": {"volume_Å3_per_atom": 12.07, "density_g_per_cm3": 2.32, "formation_energy_eV_per_atom": -2.523, "band_gap_eV": 4.93, "least_direct_gap_eV": 4.93, "magnetic_order": "none"}, "notes_on_the_results": {"notes": ["Relaxed KB₃O₅: space group P2_1/c, 108 atoms in the primitive cell, 12.07 Å³ per atom, 2.32 g/cm³", "Neighbours: K1 has 7 O at 2.61 to 3.19 Å [2 more O at 3.58 to 3.69 Å]. K2 and K3 have 10 O at 2.71 to 3.48 Å [1 more O at 3.74 to 3.76 Å]. B1, B6 and B7 have 4 O at 1.47 to 1.51 Å. B2, B3, B4, B5, B8 and B9 have 3 O at 1.35 to 1.42 Å. O1, O5, O6 and O15 have 2 B at 1.35 to 1.50 Å (121 to 128° apart) and 1 K at 2.77 to 2.97 Å. O2, O9 and O13 have 2 B at 1.37 to 1.48 Å (119 to 122° apart) and 2 K (1 at 2.77 to 3.04 and 1 at 3.30 to 3.48 Å). O3, O4 and O7 have 2 B at 1.36 to 1.51 Å (122 to 133° apart) and 2 K at 2.61 to 2.90 Å. O8, O10, O11 and O14 have 2 B at 1.37 to 1.49 Å (118 to 125° apart) and 2 K at 2.64 to 3.15 Å. O12 has 2 B at 1.41 Å (119° apart) and 2 K at 2.96 and 3.19 Å. The shortest K–B distance is 3.10 Å and K–K 3.60 Å.", "DFT ends in this structure both from the starting structure and from a learned potential's guess.", "Formation energy: −2.523 eV per atom, from bcc K (space group Im-3m), α-rhombohedral B (space group R-3m) and O₂ molecules.", "Magnetism: no moments survive from a start with parallel spins.", "Band gap (rVV10): 4.93 eV, direct, at Γ."]}, "run_times": {"this_calculation": ["The learned potential PET-MAD, first guess at the structure, which DFT may not use (108 atoms): 45 s on 4 vCPUs (AMD EPYC).", "VASP, rVV10 single point, 3 runs (108 atoms): from 15 min to 20 min (both of those: 6 k-points, spin-polarised, light settings) on 32 vCPUs, summing to 51 min.", "The learned potential PET-OMat, finite-difference Hessian to precondition DFT's relaxation, 2 runs (108 atoms): 99 s to 1.8 min each on 4 vCPUs (AMD EPYC).", "VASP, rVV10 relaxation, 2 runs (108 atoms): 51 min (6 k-points, 5 steps) and 81 min (4 k-points, 8 steps) on 32 vCPUs (Intel Xeon).", "VASP, rVV10 single point with band energies (108 atoms, 8 k-points, bands at 59 k-points): 80 min on 32 vCPUs (AMD EPYC).", "Together these used 140 vCPU-hours."]}}